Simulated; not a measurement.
{"formula": "Cs2Pu2F7", "space_group": "Cmmm", "property": "Bader charges", "method": {"name": "r²SCAN+U (U = 1 eV on Pu), with Bader's analysis of the density", "program": "our DFT code", "known_error": "In our tests on over 100 crystals, our DFT code's and VASP's mean charges of an element differed by 0.01 e in the median, and by about 0.3 e at most, in perchlorates, where our DFT code's match a calculation with all the electrons."}, "notes": ["A Bader charge is not an oxidation state: in a salt it's usually smaller, and in an alloy it also counts how the atoms share the space.", "Our own script averages the atoms' charges, and gives any maximum of the density on a bond between two like atoms of a non-metal or metalloid to those atoms.", "Electrons between the atoms, as in an electride, count as an atom's unless the density has a maximum there.", "The values leave out spin–orbit coupling.", "The remaining notes are on the crystal's structure and ground state.", "The ground state's moments on plutonium are the spins alone, without the orbital moments that spin–orbit coupling brings. The real moments on plutonium, and their order, may be quite different, and in many such metals they vanish.", "r²SCAN+U can choose the wrong magnetic order, or give one to a crystal that really has none."], "caution": "The crystal's structure or ground state is in some doubt; see the notes after the results.", "structure": {"cell": {"a": 7.95, "b": 8.816, "c": 6.76}, "sites": [["Cs", "4g", 0.2609, 0, 0], ["Pu", "4j", 0, 0.2252, 0.5], ["F", "2c", 0.5, 0, 0.5], ["F", "4k", 0, 0, 0.2928], ["F", "8m", 0.25, 0.25, 0.294]], "relaxed_in": "r²SCAN+U (U = 1 eV on Pu)", "starting_structure": "a calculated one from the Alexandria database"}, "values": {"mean_charges_e": {"Cs": 0.89, "Pu": 2.04, "F": -0.84}, "mean_basin_volumes_Å3": {"Cs": 36.3, "Pu": 21.4, "F": 16.8}}, "ground_state": {"method": "r²SCAN+U", "program": "our DFT code", "energy_above_hull_meV_per_atom": 62, "magnetic_order": "ferromagnetic", "kind_of_order_is_decided_in_this_method": false}, "notes_on_the_results": {"notes": ["The remaining notes are on the crystal's structure and ground state.", "The lowest calculated mixture of competing phases rests on the fitted energy of Pu, with which that metal's compounds can be off by 1 eV for each of its atoms. Alloys and other metal-rich compounds of Pu are left out in r²SCAN+U, and one of them might lower the mixture.", "The magnetic order is undecided, since the lowest states are too close to rank with confidence.", "The crystal comes out as a metal with its U, which suits insulators: a U favours moments, and an order of charges or orbitals that would open a gap can be missed."]}, "run_times": {"this_property": ["Our DFT code, r²SCAN+U single point with Bader charges (11 atoms, 392 k-points, spin-polarised): 29 s on 16 vCPUs (AMD EPYC)."]}}